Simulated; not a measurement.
{"formula": "Ti5VZn4", "space_group": "P4/mmm", "property": "magnetic ordering temperature, exchange couplings and magnons", "method": {"name": "r²SCAN linear response, with a classical Monte Carlo", "program": "The DFT code and UppASD 6.0.2"}, "notes": ["The spins are turned slightly, with all the electrons free to relax, and the energy is mapped on E = −Σ J e·e over pairs of unit vectors, so a positive J favours parallel spins.", "The response is on a k-mesh of 288 points, with 212 empty bands and a smearing of 0.1 eV.", "The Curie–Weiss temperature is much rougher than an ordering temperature, and can have the wrong sign where couplings compete.", "A coupling's neighbours are the number of such pairs that an atom of its first site has, on average.", "The remaining notes are on the crystal's structure and ground state.", "r²SCAN can give a metal moments that are too large, or that the real one lacks, and can choose the wrong order."], "caution": "Some of these results are doubtful; see the notes after them.", "values": {"neel_temperature_K": 227, "mean_field_temperature_K": 702, "curie_weiss_temperature_K": -332, "model_keeps_the_order": true, "magnon_bandwidth_meV": 312, "fastest_magnon_speed_km_per_s": 34, "mean_spins_with_what_they_induce_μB": {"V": 2.38}, "chief_couplings": [{"pair": "V–V", "distance_Å": 3.14, "neighbours": 4, "spins": "opposed", "J_meV": -32.8}, {"pair": "V–V", "distance_Å": 4.43, "neighbours": 4, "spins": "parallel", "J_meV": 28.2}, {"pair": "V–V", "distance_Å": 6.27, "neighbours": 4, "spins": "parallel", "J_meV": -16.8}, {"pair": "V–V", "distance_Å": 7.01, "neighbours": 8, "spins": "opposed", "J_meV": -1.1}, {"pair": "V–V", "distance_Å": 9.41, "neighbours": 4, "spins": "opposed", "J_meV": 2.3}]}, "structure": {"cell": {"a": 3.136, "c": 15.666}, "sites": [["Ti", "1a", 0, 0, 0], ["Ti", "2g", 0, 0, 0.1984], ["Ti", "2g", 0, 0, 0.3988], ["V", "1d", 0.5, 0.5, 0.5], ["Zn", "2h", 0.5, 0.5, 0.0989], ["Zn", "2h", 0.5, 0.5, 0.2988]], "relaxed_in": "r²SCAN", "starting_structure": "a calculated one from the Alexandria database"}, "ground_state": {"method": "r²SCAN", "program": "dft", "energy_above_hull_meV_per_atom": 16, "magnetic_order": "antiferromagnetic"}, "notes_on_the_results": {"notes": ["With all its spins parallel, the crystal lies 65 meV per spin above this order in r²SCAN, which is far less than in the model. So its spins don't follow the model, and none of these values can be relied on.", "In this calculation it is a metal.", "All of one atom's couplings add up to: V +182 meV. In such a sum each counts as positive where it favours this order. The model fades them out between 7 and 14 Å, and each sum is of the faded ones, though the chief couplings are given whole. In the model, parallel spins lie 134 meV per spin above this order, with the structure held.", "In the model this order is stable against every small turn, so no spiral, canting or other order lies lower.", "In one direction its order has next to no stiffness, since its layers or chains are hardly coupled or since couplings cancel, and a lone layer or chain of such spins never quite orders. So the Monte Carlo's figure is only an estimate: the temperature at which the order spreads across the finite sample that was simulated, or across one of its layers. Whether and where the real crystal orders would depend on its anisotropy and on quantum fluctuations, which are left out. In at least one direction its spins are joined only by pairs over 10.5 Å apart, whose couplings the model mostly or wholly fades out, so the metal's own may be stronger. Couplings that oppose this order cancel 30% of those that favour it. The Monte Carlo's figure is sensitive to errors in that share.", "The magnons are from linear spin-wave theory without anisotropy. The long waves' speed in the slowest direction couldn't be settled. The higher magnons would be broadened by the electrons' spin flips.", "The remaining notes are on the crystal's structure and ground state.", "Against the structure on which the magnetic orders were first compared, the lowest one's relaxation shifts atoms by up to 0.07 Å."]}, "run_times": {"this_property": ["r²SCAN single point (20 atoms, 50 k-points, spin-polarised, light settings): 18 s on 4 vCPUs (AMD EPYC).", "r²SCAN single point with exchange couplings (20 atoms, 288 k-points, spin-polarised): 20 min on 16 vCPUs (AMD EPYC).", "UppASD, classical Heisenberg Monte Carlo temperature scan with the model's ground state and spin waves (2 spins and 60 couplings per cell, supercells of some thousands of spins): 81 s on 16 vCPUs (AMD EPYC).", "Together these used 5.6 vCPU-hours."]}}